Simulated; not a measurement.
{"formula": "Y2O2S", "space_group": "P-3m1", "property": "point defect", "of": {"defect": "O on S's site"}, "method": {"name": "r²SCAN supercell at one k-point, searched from several starting structures in PBEsol, relaxed in VASP, given its energies by single points in our DFT code, corrected for its size, and set against HSE06's band edges", "program": "VASP 6.6.1 for the supercells' structures, with our DFT code for their energies, our DFT code for the band edges and the permittivity, and pydefect 0.10.1 for the correction", "known_error": "This sort of defect wasn't checked systematically, but donors' levels deeper than 0.1 eV were 0.4 eV from measured ones on average, and anion vacancies' 0.6 eV, and localised holes were up to 0.8 eV too deep; formation energies were 0.5 eV off for Schottky and Frenkel pairs, nearly all in halides, and a like calculation of neutral oxygen vacancies was 0.8 eV off. All those tests but the oxygen vacancies' had VASP's energies for the supercells, and not our DFT code's. The cells weren't relaxed again in our DFT code, which would usually change the energies only slightly."}, "notes": ["Charges from +2 to −2 were calculated, in a supercell of 60 atoms whose images lie 10.1 Å apart. There, at one mean-value k-point, away from Γ, VASP relaxed 18 defect structures with PBEsol, and then, with r²SCAN, the best at each charge that the defect held. A relaxation stops, often at its first step in the second functional, once it is predicted to gain under 4 meV more in the first or 8 meV in the second, and that gain is counted. One that runs out of steps may have up to 50 meV left. The size correction (after Kumagai and Oba) uses a static permittivity of 13.1 to 13.6 by axis.", "O₂ is taken as no richer than at 1000 K and 1 bar, and all else is at 0 K.", "The remaining notes are on the crystal's structure and ground state.", "The gap in r²SCAN is typically 20 to 30% too narrow, by our tests."], "caution": "Some of these results are doubtful; see the notes after them.", "values": {"host_band_gap_eV": 4.14, "stable_charges": [1, 0, -1], "transition_levels": [{"charges": "+1/0", "above_valence_band_eV": 0.01, "below_conduction_band_eV": 4.13, "kind": "hole localised at the defect"}, {"charges": "0/-1", "above_valence_band_eV": 4.09, "below_conduction_band_eV": 0.05}], "formation_energy_with_fermi_level_at_valence_band_top_eV": {"+1": 1.11, "0": 1.12, "-1": 5.21, "-2": 9.39}, "formation_energy_with_fermi_level_in_mid_gap_eV": 1.12, "growth_for_these_energies": {"favours_the_defect": "most", "chemical_potentials_from_elements_at_0_K_eV": {"O": -2.25, "S": -0.47}, "in_equilibrium_with": ["solid Y₂O₃ from the Materials Project"]}, "opposite_growth": {"chemical_potentials_from_elements_at_0_K_eV": {"O": -2.77, "S": 0.0}, "in_equilibrium_with": ["solid Y₂S₃ (structure by analogy)"], "adds_to_formation_energy_eV": 0.99}, "unpaired_electrons": {"+1": 1, "0": 0, "-1": 1}}, "structure": {"cell": {"a": 3.792, "c": 6.6}, "sites": [["Y", "2d", "1/3", "2/3", 0.2831], ["O", "2d", "1/3", "2/3", 0.6292], ["S", "1a", 0, 0, 0]], "relaxed_in": "r²SCAN", "starting_structure": "a calculated one from the Materials Project"}, "ground_state": {"method": "r²SCAN", "program": "our DFT code", "energy_above_hull_meV_per_atom": 0, "magnetic_order": "none"}, "notes_on_the_results": {"notes": ["Aligned by the mean electrostatic potential, HSE06's valence-band top lies 0.45 eV below r²SCAN's, and its conduction-band bottom 0.27 eV above r²SCAN's, whose gap is 3.42 eV with the supercell's settings. Unless it is said below, a deep level stays put while those edges move, so its depth changes by that edge's shift.", "The formation energies and levels are from single points in our DFT code with r²SCAN, at the same k-point, on the structures that VASP relaxed: the perfect cell's and the defect's at charges of +2, 0, −1 and −2, and also as the trapped hole distorts it. The elements' energies are our DFT code's too, as the chemical potentials are. The structures, the spins and the orbitals that decide which states count are VASP's. So are r²SCAN's own gap and band edges above.", "At the level (+1/0) the hole is localised on a single O (one with 3 Y neighbours). Its energy is taken from the orbital that it empties, in the distorted cell with that orbital filled, since r²SCAN would spread it out, and moves with the valence-band top from r²SCAN to HSE06.", "At a charge of 0, it has 3 Y at 2.31 Å and 3 O at 2.85 Å, where S had 6 Y at 2.88 Å and 6 O at 3.28 Å (of which 3 Y are now 3.44 Å away and 3 O are now 3.76 Å away), and lies 0.7 Å off the site. At a charge of −1, with one unpaired electron and 73% of the atoms' spin on three Y, it has 3 Y at 2.24 Å and 3 O at 2.79 Å, where S had 6 Y at 2.88 Å and 6 O at 3.28 Å (of which 3 Y are now 3.51 Å away and 3 O are now 4.05 Å away), and lies 0.9 Å off the site. At a charge of +1 the defect has the localised hole. 69% of its orbital is on one O, with 10% on another O nearby. The first O's 3 bonds to Y, of 2.31 Å, lengthen by between 0.13 and 0.47 Å. The O moves 0.37 Å relative to those neighbours.", "These further numbers aren't settled. The distortion that traps the hole costs 1.00 eV, so that its light would peak at 3.13 eV.", "With the Fermi level at the valence-band top, the formation energy is 2.83 eV at a charge of +2. By these runs that charge is never stable, and in a larger cell the defect may not keep it.", "At a charge of −2, where it isn't stable, the last carriers may be the band's own, which only so small a cell holds near the defect. The level (0/−1) lies inside r²SCAN's own conduction band, and would leave the gap if it moved with that edge to HSE06's. The level (+1/0) lies so near the valence-band top that the charge +1 may not be stable. The level (0/−1) lies so near the conduction-band bottom that the charge −1 may not be stable. An electron that might trap itself beside it wasn't sought. Only the nearest neighbours are listed, so longer bonds may be left out. HSE06 often makes so wide a gap too narrow, by a few tenths of an eV or, in the widest, by over 2 eV, so levels may lie further from one edge or both than is given, and one just inside the true gap may be missed. The edges' error also passes into the formation energies of charged states, and of those with a shallow or localised carrier."]}, "run_times": {"this_property": ["Our DFT code, r²SCAN single point, 7 runs: from 5 s (5 atoms, 144 k-points) to 47 s (60 atoms, 1 k-point, spin-polarised, charged cell) on 4 vCPUs (Intel Xeon), summing to 2.6 min.", "Our DFT code, HSE06 single point with band energies (5 atoms, 75 k-points, bands at 3 k-points): 10 s on 16 vCPUs (AMD EPYC).", "Our DFT code, r²SCAN single point with band energies (5 atoms, 288 k-points, bands at 4 k-points): 6 s on 4 vCPUs (AMD EPYC).", "Our DFT code, r²SCAN DFPT Γ-point phonons, permittivity and Born charges with their ground state (5 atoms, 144 k-points, further k-points of its own for the field's response): 19 s on 4 vCPUs (AMD EPYC).", "pydefect, finite-size charge corrections, 26 runs: 2 to 7 s each on 4 vCPUs, summing to 72 s.", "Our DFT code, r²SCAN single point with band energies (5 atoms, 288 k-points, bands at 22 k-points): 9 s on 4 vCPUs (Intel Xeon).", "Its runs, timed or not, include those on the perfect crystal, and any on an element, but not those behind its hull of competing phases."]}}